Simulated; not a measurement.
{"formula": "CsBePaS4", "space_group": "P2_1/m", "property": "electric field gradients and quadrupole couplings", "method": {"name": "r²SCAN+rVV10", "program": "dft", "known_error": "In our tests on 74 crystals, 83 quadrupole couplings of various elements lay typically 10% from the measured ones, and within 25% four times in five, though small ones can be far off."}, "notes": ["The gradients are for atoms at rest. Vzz is the tensor's principal value of largest size. A coupling is the size of eQVzz/h, for the isotope's tabulated quadrupole moment Q (Stone, IAEA, INDC(NDS)-0833, 2021). A site's number counts its element's sites in the structure's order. The gradients are calculated with harder PAW data than usual, which can change the gradients at elements other than Pa by about a tenth.", "Spin–orbit coupling is left out, which can move the gradients at and beside Pa. In our tests it moved some heavy elements' by next to nothing, and Bi's in Bi₂Se₃ by over half.", "The remaining notes are on the crystal's structure and ground state.", "Few compounds of Pa have been made, so a missing competing phase is likelier than usual.", "The gap in r²SCAN+rVV10 is typically 20 to 30% too narrow, by our tests.", "With spin–orbit coupling a gap in r²SCAN+rVV10 is usually too narrow, so it needn't be nearer the real one than the gap without."], "caution": "Some of these results are doubtful; see the notes after them.", "values": {"sites": {"Cs": {"Vzz_1e21_V_per_m2": 6.78, "asymmetry": 0.83, "isotope": "133Cs", "quadrupole_coupling_size_MHz": 0.562, "highest_NQR_line_MHz": 0.112}, "Be": {"Vzz_1e21_V_per_m2": -0.125, "asymmetry": 0.87, "isotope": "9Be", "quadrupole_coupling_size_MHz": 0.16, "highest_NQR_line_MHz": 0.09}, "Pa": {"Vzz_1e21_V_per_m2": 40.5, "asymmetry": 0.85, "Vzz_axis": "along b"}, "S1": {"Vzz_1e21_V_per_m2": -3.33, "asymmetry": 0.49, "isotope": "33S", "quadrupole_coupling_size_MHz": 5.6, "highest_NQR_line_MHz": 2.91}, "S2": {"Vzz_1e21_V_per_m2": 3.66, "asymmetry": 0.08, "isotope": "33S", "quadrupole_coupling_size_MHz": 6.15, "highest_NQR_line_MHz": 3.08}, "S3": {"Vzz_1e21_V_per_m2": 1.5, "asymmetry": 0.69, "isotope": "33S", "quadrupole_coupling_size_MHz": 2.51, "highest_NQR_line_MHz": 1.35}}}, "structure": {"cell": {"a": 6.101, "b": 6.432, "c": 9.192, "beta": 107.87}, "sites": [["Cs", "2e", 0.2034, 0.25, 0.4467], ["Be", "2e", 0.1305, 0.25, 0.8423], ["Pa", "2e", 0.6865, 0.25, 0.9474], ["S", "2e", 0.1333, 0.25, 0.0697], ["S", "2e", 0.7954, 0.25, 0.6955], ["S", "4f", 0.3296, 0.5037, 0.8096]], "relaxed_in": "r²SCAN+rVV10", "starting_structure": "a calculated one from the Alexandria database"}, "ground_state": {"method": "r²SCAN+rVV10", "program": "dft", "energy_above_hull_meV_per_atom": 39, "magnetic_order": "none"}, "notes_on_the_results": {"notes": ["Where the asymmetry is near 1, Vzz's sign and axis say little."]}, "run_times": {"this_property": ["r²SCAN+rVV10 single point with electric field gradients (14 atoms, 120 k-points, 800 eV cutoff): 2.0 min on 16 vCPUs (Intel Xeon)."]}}